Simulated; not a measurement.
{"step": "SiH3N(CH3)2* → SiH2N(CH3)2* + H*", "covered_by": "N(CH3)2*, 5 in the cell, or 4.0 a nm²", "face": "tetragonal WSi₂(112)", "about": "Part of a network of reactions for the thermal atomic layer deposition of WSi2 on itself. The slab was cut from the crystal at rev-vdW-DF2's lattice (a = 3.226, c = 7.858 Å), and is 8.4 Å thick, with its lowest 57% of atoms held and Si outermost. In rev-vdW-DF2 it had the lowest surface energy of 19 endings of 9 low-index faces that aren't polar, each in its smallest cell, at chemical potentials midway between those of the film's equilibria with its two neighbouring solids. In rev-vdW-DF2's tests of this slab with Cl, CO and an adatom, a finer k-mesh than the energies' moved an energy of adsorption by up to 0.005 eV (0.3%), a wider cell (where the site was the same) by 0.04 eV (2.4%), and more held layers by 0.09 eV (5.5%), where the percentages are of those energies' mean size. Its outer atoms shift off their symmetric places, in patterns that lie within 0.02 eV a cell of one another. The film is taken to be this form of the crystal, though it may grow in another, or be amorphous.", "method": "Plane-wave PAW DFT in our DFT code. rev-vdW-DF2 made the structures and vibrations, from starts that learned potentials proposed, and r²SCAN+rVV10, optB88-vdW and RPBE are single points on those structures. optB88-vdW is close kin to rev-vdW-DF2, so their agreement shows little. RPBE has no dispersion, so it binds large fragments too weakly, to the slab and to each other. A star marks what is adsorbed. Energies are electronic, with no zero-point energy unless they say so. PET-MAD ran with D3 dispersion. The slab is W24Si60, with its lowest 48 atoms held, in a cell of 1.24 nm² by 27.5 Å, with a dipole correction. Its k-mesh is 2×2 shifted for structures and 3×3 for energies, which are extrapolated from a Gaussian smearing of 0.2 eV. Each energy had a search for lower electronic states. rev-vdW-DF2's also tested for a magnet, and the other methods have spin only where it found one. In a bond or a structure the slab's atoms are marked (s) and the layer's (l), and z is from the slab's highest atom under the layer alone. Atoms count as bonded within 1.22 times the sum of their covalent radii plus 0.1 Å, and hollows of different stacking aren't told apart. Wavenumbers are with the slab held still, so by the reduced mass the stretch of a bond to one of its atoms is too low, by up to about half where that atom is much the lighter. The layer is held still too, so the stretch of a heavy atom's bond to one of its light atoms can be several times too low. The layer's copies are spectators, and whatever the equation names is added to them. Every structure has that same count, which stay whole on the slab but are arranged anew, and its energy is taken against the layer alone, as its own search arranged it, which needn't be the lowest way. What is added can squeeze the spectators into the rest of a small cell, which can cost more than on a wide face at this coverage. Only a metal atom that is added, bare or in a complex, may bond to spectators, and not if one of its ligands is their like. Any other bond to one counts as another species, and so as another step. Whether such a layer would form, or last at a process's temperature, isn't tested here. Each reactant and product is at its lowest found, in a cell of its own with the whole layer. But SiH3N(CH3)2* was sought by landing the free molecule, so a lower form may lie behind a barrier. A path may pass through such a form, and the values still count from the given one.", "the_layer_alone_in_rev-vdW-DF2": {"copies_by_their_bonds": {"N to 1 Si": 5}}, "search": "The learned potential PET-MAD began 18 scans and 40 guesses with the bonds half made, tried tops in 96 further arrangements of the spectators, and refined the lowest. DFT tried 1 of its lowest paths, and a lower one may exist. Moves between sites, of the spectators too, are taken to be faster than the step.", "known_errors": ["Against 15 barriers of small molecules on Ru, Rh, Ir and NiAl, derived from measurements (three are those of functionals that match molecular beams, one of them RPBE), the mean absolute error was 0.41 eV (46% of the mean size) in rev-vdW-DF2, 0.50 (55%) in r²SCAN+rVV10, 0.35 (39%) in optB88-vdW and 0.16 (18%) in RPBE. On average rev-vdW-DF2 put the 7 from the gas 0.56 eV (77%) too low, the 5 splittings on the surface 0.29 eV (31%) too low and the 3 recombinations 0.28 eV (22%) too high. In rev-vdW-DF2, 29 differences between them of over 0.2 eV (0.87 on average) were 58% off, and 86% had the right sign. So rev-vdW-DF2 missed our pass mark (0.2 eV and 25%, with differences under 50% off and 85% right in sign). RPBE met it. Trends between faces are barely tested. No measured case had a halogen, a precursor or a large ligand, or was on Mo or a silicide.", "That check is of clean faces. Among spectators only two values were checked, water's binding among O on Ru and CO's barrier to burning among O on Rh (with 0.44 of a layer, against the measured 0.5), and the mean absolute error was 0.18 eV (20% of the mean size) in rev-vdW-DF2, 0.33 (37%) in r²SCAN+rVV10, 0.18 (21%) in optB88-vdW and 0.27 (30%) in RPBE. These are too few for a pass.", "A lower arrangement may exist. A fragment that is no step's reactant has seldom had such a start.", "Of 161 random states and tops on covered faces, a search twice as long from another seed found one lower by over 0.1 eV for 29 (18%), by 1.12 eV at most, and only a higher one for 25. It found one for 1 of the 2 that had none.", "In 14 random cases with no spin in the narrower cells, VASP's r²SCAN+rVV10 gave the saddles' heights over their two ends within 0.008 eV of this program's on average (1.0% of their mean size), and 0.04 eV at worst."], "outcome": "The top is a saddle that was converged on DFT's forces, with a negative curvature along its mode. DFT relaxations from its two sides gave the structures before and after it. Those could stop at 0.05 eV/Å, so either may be a shelf and no true minimum.", "top_above_the_reactants_eV": {"covered": {"rev-vdW-DF2": 1.3, "r²SCAN+rVV10": 1.19, "optB88-vdW": 1.36, "RPBE": 2.18, "range": "0.99 eV, 66% of their mean size (0.17 eV without RPBE)"}, "clean": {"rev-vdW-DF2": 0.35, "r²SCAN+rVV10": 0.39, "optB88-vdW": 0.41, "RPBE": 0.39}}, "top_above_the_free_molecule_eV": {"covered": {"rev-vdW-DF2": 0.92, "r²SCAN+rVV10": 0.78, "optB88-vdW": 0.83, "RPBE": 2.44, "range": "1.66 eV, 134% of their mean size (0.14 eV without RPBE)", "signs": "agree"}, "clean": {"rev-vdW-DF2": -0.96, "r²SCAN+rVV10": -1.04, "optB88-vdW": -0.92, "RPBE": 0.15}}, "rise_of_the_top_from_the_clean_face_eV": {"rev-vdW-DF2": 1.89, "r²SCAN+rVV10": 1.82, "optB88-vdW": 1.75, "RPBE": 2.3, "range": "0.55 eV, 28% of their mean size (0.14 eV without RPBE)", "signs": "agree"}, "rates": {"about": "By transition-state theory, at kT/h over the highest in free energy of the top and the two sides, with no tunnelling, diffusion or count of equivalent paths. Where two fragments meet, a constant is per site, and is to be multiplied by both coverages. The adsorbate's atoms vibrate harmonically on a rigid slab, with imaginary modes and those under 50 cm⁻¹ raised to that, which understates the entropy of what is loosely bound. They leave out the layer's own vibrations and the entropy of its arrangements. The products apart have no energy here, so no rise to them is counted.", "°C": [200, 300, 400], "forward": {"rev-vdW-DF2_zero_point_change_to_the_top_eV": -0.04, "rev-vdW-DF2_prefactor_over_the_top_at_300_°C_per_s": "1.7e+11", "log10_rate_constant_per_s": {"rev-vdW-DF2": [-2.2, 0.2, 1.8], "r²SCAN+rVV10": [-1.0, 1.2, 2.7], "optB88-vdW": [-2.8, -0.3, 1.4], "RPBE": [-11.6, -7.6, -4.8], "range": [10.6, 8.8, 7.5], "range_without_RPBE": [1.8, 1.5, 1.3]}}, "from_the_gas": {"about": "Of an ideal gas that is trapped at every collision, and then either leaves or takes this step, on 15 sites a nm². It assumes a free way to where the path begins, which may be a ready hole in the layer, so the real chance may be orders of magnitude lower.", "collisions_per_site_and_s_at_10_Pa": [9300.0, 8500.0, 7800.0], "log10_chance_per_collision_if_the_way_in_is_free": {"rev-vdW-DF2": [-15.1, -13.2, -11.9], "r²SCAN+rVV10": [-13.6, -12.0, -10.9], "optB88-vdW": [-14.1, -12.5, -11.3], "RPBE": [-31.3, -26.6, -23.3], "range": [17.7, 14.6, 12.4], "range_without_RPBE": [1.5, 1.2, 1.0]}}}, "in_rev-vdW-DF2": {"apart": {"SiH3N(CH3)2*": "it lies clear of the slab", "H*": "H to 1 Si"}, "along_the_path": {"before": {"eV_against_the_top_on_the_structures_mesh": -1.21, "parting_Si10–H13_Å": 1.51, "bonded": "it lies clear of the slab"}, "top": {"eV_against_the_top_on_the_structures_mesh": 0.0, "parting_Si10–H13_Å": 1.89, "bonded": "Si to 1 Si; H to 1 Si"}, "after": {"eV_against_the_top_on_the_structures_mesh": -0.9, "parting_Si10–H13_Å": 3.6, "bonded": "Si to 1 Si; H to 1 Si"}}, "at_the_top": {"bonds_to_the_slab_Å": {"Si10–Si(s)": [2.51], "H13–Si(s)": [1.61]}, "own_bonds_Å": {"C1–N5": 1.46, "N5–C6": 1.45, "N5–Si10": 1.73, "Si10–H11": 1.5, "Si10–H12": 1.49, "Si10–H13": 1.89}, "bader_charge_e": -0.31, "bader_charges_e": {"C1": 0.34, "N5": -1.44, "C6": 0.36, "Si10": 2.33}, "work_function_eV": {"the_layer_alone": 3.69, "with_it": 3.47}, "wavenumbers_cm-1": "399i 62 70 104 116 149 185 233 265 289 321 374 493 644 708 722 794 889 987 1057 1085 1126 1179 1276 1400 1424 1429 1436 1452 1473 1565 2099 2154 2872 2882 2913 2927 3002 3019", "to_the_nearest_spectators_Å": ["H8–H(l) 2.14", "H2–H(l) 2.24", "H11–H(l) 2.27"], "structure_Å": "C1 0.00 0.00 4.07; H2 0.86 0.67 4.26; H3 -0.60 -0.05 5.00; H4 -0.61 0.46 3.28; N5 0.44 -1.33 3.67; C6 1.37 -1.94 4.60; H7 2.36 -1.47 4.58; H8 1.49 -3.01 4.38; H9 0.98 -1.86 5.63; Si10 -0.16 -2.08 2.24; H11 -1.50 -1.42 2.10; H12 -0.17 -3.56 2.44; H13 1.42 -2.47 1.29; Si(s) 0.80 -1.87 -0.07; H(l) 2.34 -3.90 2.62; H(l) 1.89 0.78 2.28; H(l) -3.50 -0.35 2.03"}}, "notes": ["SiH3N(CH3)2* is bound differently on the clean face (N to 1 Si), so the two faces' values are of unlike states.", "In RPBE the reactant lies above the free molecule at this structure, so barriers and rates from that state mean little there."], "run_times": ["a search for a fragment's layers with the learned potential PET-MAD (165 atoms): 5,395 s on 16 vCPUs (AMD EPYC).", "anneals by molecular dynamics, and relaxations with a learned potential, and not DFT (129 atoms): 86 s on one shared H100.", "relaxations with a learned potential, and not DFT (129 atoms): 1 s on one shared H100.", "rev-vdW-DF2 relaxation of a slab in our DFT code, 5 runs (129 atoms): 134 to 393 s each on 16 vCPUs (AMD EPYC).", "rev-vdW-DF2 single point on a slab in our DFT code, with a search for lower electronic states, 4 runs (129 to 142 atoms): 40 to 313 s each on 16 vCPUs (AMD EPYC).", "a search for a fragment's poses with the learned potential PET-MAD (97 atoms): 691 s on 16 vCPUs (Intel Xeon).", "a search for a step's saddles with the learned potential PET-MAD, 2 runs (97 to 142 atoms): 1,569 to 3,864 s each on 16 vCPUs (AMD EPYC).", "a search for a fragment's poses among spectators with the learned potential PET-MAD (142 atoms): 1,154 s on 16 vCPUs (Intel Xeon).", "rev-vdW-DF2 search for a saddle and its ends in our DFT code, with the learned potential PET-MAD choosing the steps (142 atoms): 584 s on 16 vCPUs (AMD EPYC).", "r²SCAN+rVV10 single point on a slab in our DFT code, with a search for lower electronic states, 2 runs (129 to 142 atoms): 128 to 187 s each on 16 vCPUs (AMD EPYC).", "optB88-vdW single point on a slab in our DFT code, with a search for lower electronic states, 2 runs (129 to 142 atoms): 41 to 52 s each on 16 vCPUs (AMD EPYC).", "RPBE single point on a slab in our DFT code, with a search for lower electronic states, 2 runs (129 to 142 atoms): 35 to 84 s each on 16 vCPUs (AMD EPYC, Intel Xeon).", "rev-vdW-DF2 force constants of an adsorbate by finite differences in our DFT code, 3 runs (142 atoms): 301 to 955 s each on 16 vCPUs (AMD EPYC, Intel Xeon)."]}